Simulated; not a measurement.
{"formula": "Zr2Fe3Si", "space_group": "P6_3/mmc", "property": "plasma frequency and Fermi velocity", "method": {"name": "r²SCAN", "program": "The DFT code and BoltzTraP2 26.3.1", "known_error": "In our tests on 28 metals, its plasma frequencies missed the measured ones by 13% in the median and were mostly too high, most of all in the magnets Fe and FeSn, at 1.7 and 2.6 times the measured."}, "notes": ["BoltzTraP2 interpolated the bands from 105 irreducible k-points. The sums over the Fermi surface are at 300 K, without spin–orbit coupling. The plasma frequency is Drude's, unscreened. All electrons are taken to have one mean free path λ, which isn't calculated. Correlations that make electrons heavier are left out.", "These are the figures of the magnetic order that is given, and can change much with that order.", "The remaining notes are on the crystal's structure and ground state.", "r²SCAN can give a metal moments that are too large, or that the real one lacks, and can choose the wrong order."], "values": {"plasma_frequency_eV": 2.8, "rms_fermi_velocity_1e5_m_per_s": 3.18, "resistivity_times_mean_free_path_1e-16_ohm_m2": 21.8, "lowest_plasma_frequency_eV": 2.26, "highest_plasma_frequency_eV": 3.66, "resistivity_times_mean_free_path_along_best_axis_1e-16_ohm_m2": 13.3, "resistivity_times_mean_free_path_along_worst_axis_1e-16_ohm_m2": 32.2, "spin_polarisation_of_current_percent": 30}, "structure": {"cell": {"a": 4.982, "c": 8.166}, "sites": [["Zr", "4f", "1/3", "2/3", 0.0631], ["Fe", "6h", 0.8307, 0.6614, 0.25], ["Si", "2a", 0, 0, 0]], "relaxed_in": "r²SCAN", "starting_structure": "a calculated one from the Materials Project"}, "ground_state": {"method": "r²SCAN", "program": "dft", "energy_above_hull_meV_per_atom": 0, "magnetic_order": "ferrimagnetic"}, "notes_on_the_results": {"notes": ["The plasma frequency is 2.26 eV in the ab plane and 3.66 along c, with a root mean square of 2.80.", "The resistivity times λ is 32.2 × 10⁻¹⁶ Ω m² in the ab plane and 13.3 along c, with a harmonic mean of 21.8.", "The mean plasma frequency is 2.26 eV for the majority spin and 1.66 eV for the minority spin, which add in squares. In these sums the two spins have 0.28 and 0.15 states per eV and atom, with root-mean-square velocities of 3.17 and 3.20 × 10⁵ m/s. With one relaxation time, the current's spin polarisation is 30%, in favour of the majority spin."]}, "run_times": {"this_property": ["r²SCAN single point with band energies, 3 runs (12 atoms, 600 k-points, spin-polarised): from 20 s (bands at 105 k-points) to 30 s (bands at 320 k-points) on 16 vCPUs (AMD EPYC), summing to 77 s.", "BoltzTraP2, band interpolation and Boltzmann transport, 2 runs (12 atoms): 6 s (15 bands, 56 irreducible k-points) and 7 s (14 bands, 105 irreducible k-points) on 4 vCPUs (AMD EPYC).", "Together these used 21 vCPU-minutes."]}}